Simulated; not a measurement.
{"material": "amorphous Ta₀.₈Nd₀.₂O₂.₃ on 4H-SiC", "family": "amorphous insulators on GaN and silicon carbide", "design": {"channel": "4H-SiC", "host": "Ta", "guest": "Nd", "share": 0.2, "nitrogen": 0}, "what": "one periodic stack of amorphous Ta₀.₈Nd₀.₂O₂.₃ and 4H-SiC(0001), with two interfaces", "formula": "Nd6Ta24C120H24O81Si120", "method": "Quenched from the melt with the learned potential PET-MAD, and partly relaxed in r²SCAN (our DFT code) with the channel's inner planes held. The barriers use this stack's line-up, HSE06 edges for the channel, and dielectric-dependent PBE0 edges for the vibrating glass. The channel is two mirrored halves, whose backs are capped with hydrogen and face each other across a gap.", "check_against_measurements": {"summary": "Barriers for holes were compared with 18 photoemission values from three groups, mostly of simple oxides on GaN. A change of insulator within one group's values was 0.63 eV off, against 1.03 eV for predicting no change, but among the metal oxides alone it was hardly better than predicting no change. Barriers for electrons failed the same check (1.6 eV off, no better than no change), and oxynitrides, the interface's own dipole and the other properties are unchecked.", "properties": {"barrier for holes": {"bar": "missed, with an error in a change of 0.63 eV, where 0.5 was allowed and predicting no change gives 1.03", "least_change_taken_as_resolved": "0.65 eV"}}, "failed": {"barrier for electrons": "an error in a change of 1.63 eV, against a bar of 0.50 and 1.60 for predicting no change"}}, "known_limit": "Against 12 measured cases on GaN and SiC, ten of this method's conduction edges were within about 0.8 eV, as often high as low. MgO's was about 3 eV too low, and that of an oxide of Al and Ti 1.5 eV too high. So a change in the barrier for electrons between insulators was no better than predicting none. Where our DFT code holds a lanthanide's 4f shell in the core, it uses pslibrary's PAW files with an added f projector. That projector was set by agreement with VASP, so a repeat in VASP isn't wholly independent.", "caveats": ["The learned potential treated Nd as La. DFT has Nd with its 4f shell in the core, so the edges leave out any 4f levels.", "By our own rule, a cell is partly crystallised if its cations' strongest Bragg peak is over half a perfect crystal's. Glassy ones have 0.15 to 0.4 of it, and some lie between.", "The hybrid's gaps of these glasses can miss those of real films by about 2 eV either way. Silica's is 9.9 eV against a measured 8.9 (Afanas'ev and Stesmans, 2000), and MgO's barriers on GaN are 2.3 eV for holes and 0.1 for electrons, against a measured 1.2 and 2.8 (Supardan and colleagues, 2019)."], "quench_ps": 13.8, "partly_crystallised": false, "strongest_bragg_peak_of_the_cations": 0.294, "barriers_ev": {"electrons": 0.613, "holes": 1.888}, "r2scan_gap_at_one_k_point_ev": 2.434, "largest_force_left_ev_angstrom": 0.108, "structure_from_learned_potential": {"lattice_angstrom": [[9.228, 5.328, 0.0], [-9.228, 5.328, 0.0], [0.0, 0.0, 45.818]], "sites_fractional": [["Si", 0.9998, 0.5015, 0.5987], ["Si", 0.1639, 0.8293, 0.5999], ["Si", 0.9985, 0.9982, 0.5978], ["Si", 0.1646, 0.3329, 0.5982], ["Si", 0.3338, 0.6719, 0.5991], ["Si", 0.3347, 0.1692, 0.5988], ["Si", 0.4964, 0.4983, 0.598], ["Si", 0.6684, 0.8326, 0.5978], ["Si", 0.5002, 0.0033, 0.5984], ["Si", 0.6641, 0.3319, 0.5979], ["Si", 0.8345, 0.6662, 0.5979], ["Si", 0.8346, 0.1654, 0.5977], ["C", 0.166, 0.6664, 0.5845], ["C", 0.3309, 0.9991, 0.5855], ["C", 0.1662, 0.1665, 0.5849], ["C", 0.3308, 0.5018, 0.5851], ["C", 0.5022, 0.8362, 0.5851], ["C", 0.4993, 0.3339, 0.5838], ["C", 0.6658, 0.6645, 0.5847], ["C", 0.8332, 0.9989, 0.5837], ["C", 0.6676, 0.1667, 0.5846], ["C", 0.8323, 0.499, 0.5849], ["C", 0.0005, 0.8329, 0.5846], ["C", 0.9996, 0.3345, 0.5848], ["Si", 0.1665, 0.6666, 0.5435], ["Si", 0.3324, 0.9996, 0.5438], ["Si", 0.1667, 0.1665, 0.5434], ["Si", 0.3325, 0.5004, 0.5435], ["Si", 0.5004, 0.834, 0.5435], ["Si", 0.4998, 0.3334, 0.5431], ["Si", 0.6665, 0.666, 0.5433], ["Si", 0.8331, 0.9997, 0.5429], ["Si", 0.6666, 0.1664, 0.5433], ["Si", 0.8331, 0.4999, 0.5434], ["Si", 0.0005, 0.8334, 0.5434], ["Si", 0.0002, 0.3339, 0.5433], ["C", 0.1667, 0.5, 0.5295], ["C", 0.3333, 0.8333, 0.5295], ["C", 0.1667, 1.0, 0.5295], ["C", 0.3333, 0.3333, 0.5295], ["C", 0.5, 0.6667, 0.5295], ["C", 0.5, 0.1667, 0.5295], ["C", 0.6667, 0.5, 0.5295], ["C", 0.8333, 0.8333, 0.5295], ["C", 0.6667, 1.0, 0.5295], ["C", 0.8333, 0.3333, 0.5295], ["C", 0.0, 0.6667, 0.5295], ["C", 0.0, 0.1667, 0.5295], ["Si", 0.1667, 0.5, 0.4882], ["Si", 0.3333, 0.8333, 0.4882], ["Si", 0.1667, 1.0, 0.4882], ["Si", 0.3333, 0.3333, 0.4882], ["Si", 0.5, 0.6667, 0.4882], ["Si", 0.5, 0.1667, 0.4882], ["Si", 0.6667, 0.5, 0.4882], ["Si", 0.8333, 0.8333, 0.4882], ["Si", 0.6667, 1.0, 0.4882], ["Si", 0.8333, 0.3333, 0.4882], ["Si", 0.0, 0.6667, 0.4882], ["Si", 0.0, 0.1667, 0.4882], ["C", 0.1667, 0.6667, 0.4744], ["C", 0.3333, 0.0, 0.4744], ["C", 0.1667, 0.1667, 0.4744], ["C", 0.3333, 0.5, 0.4744], ["C", 0.5, 0.8333, 0.4744], ["C", 0.5, 0.3333, 0.4744], ["C", 0.6667, 0.6667, 0.4744], ["C", 0.8333, 0.0, 0.4744], ["C", 0.6667, 0.1667, 0.4744], ["C", 0.8333, 0.5, 0.4744], ["C", 0.0, 0.8333, 0.4744], ["C", 0.0, 0.3333, 0.4744], ["Si", 0.1667, 0.6667, 0.4332], ["Si", 0.3333, 0.0, 0.4332], ["Si", 0.1667, 0.1667, 0.4332], ["Si", 0.3333, 0.5, 0.4332], ["Si", 0.5, 0.8333, 0.4332], ["Si", 0.5, 0.3333, 0.4332], ["Si", 0.6667, 0.6667, 0.4332], ["Si", 0.8333, 0.0, 0.4332], ["Si", 0.6667, 0.1667, 0.4332], ["Si", 0.8333, 0.5, 0.4332], ["Si", 0.0, 0.8333, 0.4332], ["Si", 0.0, 0.3333, 0.4332], ["C", 1.0, 0.5, 0.4196], ["C", 0.1667, 0.8333, 0.4196], ["C", 0.0, 0.0, 0.4196], ["C", 0.1667, 0.3333, 0.4196], ["C", 0.3333, 0.6667, 0.4196], ["C", 0.3333, 0.1667, 0.4196], ["C", 0.5, 0.5, 0.4196], ["C", 0.6667, 0.8333, 0.4196], ["C", 0.5, 1.0, 0.4196], ["C", 0.6667, 0.3333, 0.4196], ["C", 0.8333, 0.6667, 0.4196], ["C", 0.8333, 0.1667, 0.4196], ["Si", 1.0, 0.5, 0.3783], ["Si", 0.1667, 0.8333, 0.3783], ["Si", 0.0, 0.0, 0.3783], ["Si", 0.1667, 0.3333, 0.3783], ["Si", 0.3333, 0.6667, 0.3783], ["Si", 0.3333, 0.1667, 0.3783], ["Si", 0.5, 0.5, 0.3783], ["Si", 0.6667, 0.8333, 0.3783], ["Si", 0.5, 1.0, 0.3783], ["Si", 0.6667, 0.3333, 0.3783], ["Si", 0.8333, 0.6667, 0.3783], ["Si", 0.8333, 0.1667, 0.3783], ["C", 0.1667, 0.6667, 0.3645], ["C", 0.3333, 0.0, 0.3645], ["C", 0.1667, 0.1667, 0.3645], ["C", 0.3333, 0.5, 0.3645], ["C", 0.5, 0.8333, 0.3645], ["C", 0.5, 0.3333, 0.3645], ["C", 0.6667, 0.6667, 0.3645], ["C", 0.8333, 0.0, 0.3645], ["C", 0.6667, 0.1667, 0.3645], ["C", 0.8333, 0.5, 0.3645], ["C", 0.0, 0.8333, 0.3645], ["C", 0.0, 0.3333, 0.3645], ["H", 0.1667, 0.6667, 0.3412], ["H", 0.3333, 0.0, 0.3412], ["H", 0.1667, 0.1667, 0.3412], ["H", 0.3333, 0.5, 0.3412], ["H", 0.5, 0.8333, 0.3412], ["H", 0.5, 0.3333, 0.3412], ["H", 0.6667, 0.6667, 0.3412], ["H", 0.8333, 0.0, 0.3412], ["H", 0.6667, 0.1667, 0.3412], ["H", 0.8333, 0.5, 0.3412], ["H", 0.0, 0.8333, 0.3412], ["H", 0.0, 0.3333, 0.3412], ["Si", 0.0002, 0.5008, 0.9994], ["Si", 0.1683, 0.8376, 0.0004], ["Si", 0.9988, 0.9992, 0.0013], ["Si", 0.1659, 0.3349, 0.9995], ["Si", 0.3337, 0.6676, 0.0003], ["Si", 0.335, 0.1668, 0.9998], ["Si", 0.5024, 0.5019, 0.9985], ["Si", 0.6664, 0.8316, 0.9983], ["Si", 0.5001, 0.0017, 0.0009], ["Si", 0.6699, 0.3349, 0.0001], ["Si", 0.8338, 0.6675, 0.0004], ["Si", 0.8319, 0.1653, 0.0016], ["C", 0.1664, 0.6681, 0.0131], ["C", 0.3342, 0.0009, 0.0143], ["C", 0.1675, 0.1685, 0.0127], ["C", 0.3336, 0.5003, 0.0132], ["C", 0.5003, 0.8343, 0.013], ["C", 0.5017, 0.3339, 0.0128], ["C", 0.6682, 0.6674, 0.0136], ["C", 0.8323, 0.9992, 0.0138], ["C", 0.6661, 0.1673, 0.0143], ["C", 0.8347, 0.5013, 0.0135], ["C", 0.0003, 0.833, 0.0142], ["C", 0.9996, 0.3341, 0.0135], ["Si", 0.1665, 0.6669, 0.0547], ["Si", 0.3336, 0.0001, 0.0552], ["Si", 0.1671, 0.1674, 0.0546], ["Si", 0.3336, 0.5, 0.0546], ["Si", 0.5001, 0.8333, 0.0546], ["Si", 0.5004, 0.3336, 0.0544], ["Si", 0.6669, 0.6668, 0.0546], ["Si", 0.8327, 0.9993, 0.055], ["Si", 0.6662, 0.1668, 0.0553], ["Si", 0.8334, 0.5003, 0.0549], ["Si", 0.9998, 0.8329, 0.0552], ["Si", 0.0002, 0.3337, 0.0549], ["C", 0.1667, 0.5, 0.0686], ["C", 0.3333, 0.8333, 0.0686], ["C", 0.1667, 1.0, 0.0686], ["C", 0.3333, 0.3333, 0.0686], ["C", 0.5, 0.6667, 0.0686], ["C", 0.5, 0.1667, 0.0686], ["C", 0.6667, 0.5, 0.0686], ["C", 0.8333, 0.8333, 0.0686], ["C", 0.6667, 1.0, 0.0686], ["C", 0.8333, 0.3333, 0.0686], ["C", 0.0, 0.6667, 0.0686], ["C", 0.0, 0.1667, 0.0686], ["Si", 0.1667, 0.5, 0.1099], ["Si", 0.3333, 0.8333, 0.1099], ["Si", 0.1667, 1.0, 0.1099], ["Si", 0.3333, 0.3333, 0.1099], ["Si", 0.5, 0.6667, 0.1099], ["Si", 0.5, 0.1667, 0.1099], ["Si", 0.6667, 0.5, 0.1099], ["Si", 0.8333, 0.8333, 0.1099], ["Si", 0.6667, 1.0, 0.1099], ["Si", 0.8333, 0.3333, 0.1099], ["Si", 0.0, 0.6667, 0.1099], ["Si", 0.0, 0.1667, 0.1099], ["C", 0.1667, 0.6667, 0.1237], ["C", 0.3333, 0.0, 0.1237], ["C", 0.1667, 0.1667, 0.1237], ["C", 0.3333, 0.5, 0.1237], ["C", 0.5, 0.8333, 0.1237], ["C", 0.5, 0.3333, 0.1237], ["C", 0.6667, 0.6667, 0.1237], ["C", 0.8333, 0.0, 0.1237], ["C", 0.6667, 0.1667, 0.1237], ["C", 0.8333, 0.5, 0.1237], ["C", 0.0, 0.8333, 0.1237], ["C", 0.0, 0.3333, 0.1237], ["Si", 0.1667, 0.6667, 0.1649], ["Si", 0.3333, 0.0, 0.1649], ["Si", 0.1667, 0.1667, 0.1649], ["Si", 0.3333, 0.5, 0.1649], ["Si", 0.5, 0.8333, 0.1649], ["Si", 0.5, 0.3333, 0.1649], ["Si", 0.6667, 0.6667, 0.1649], ["Si", 0.8333, 0.0, 0.1649], ["Si", 0.6667, 0.1667, 0.1649], ["Si", 0.8333, 0.5, 0.1649], ["Si", 0.0, 0.8333, 0.1649], ["Si", 0.0, 0.3333, 0.1649], ["C", 1.0, 0.5, 0.1785], ["C", 0.1667, 0.8333, 0.1785], ["C", 0.0, 0.0, 0.1785], ["C", 0.1667, 0.3333, 0.1785], ["C", 0.3333, 0.6667, 0.1785], ["C", 0.3333, 0.1667, 0.1785], ["C", 0.5, 0.5, 0.1785], ["C", 0.6667, 0.8333, 0.1785], ["C", 0.5, 1.0, 0.1785], ["C", 0.6667, 0.3333, 0.1785], ["C", 0.8333, 0.6667, 0.1785], ["C", 0.8333, 0.1667, 0.1785], ["Si", 1.0, 0.5, 0.2198], ["Si", 0.1667, 0.8333, 0.2198], ["Si", 0.0, 0.0, 0.2198], ["Si", 0.1667, 0.3333, 0.2198], ["Si", 0.3333, 0.6667, 0.2198], ["Si", 0.3333, 0.1667, 0.2198], ["Si", 0.5, 0.5, 0.2198], ["Si", 0.6667, 0.8333, 0.2198], ["Si", 0.5, 1.0, 0.2198], ["Si", 0.6667, 0.3333, 0.2198], ["Si", 0.8333, 0.6667, 0.2198], ["Si", 0.8333, 0.1667, 0.2198], ["C", 0.1667, 0.6667, 0.2336], ["C", 0.3333, 0.0, 0.2336], ["C", 0.1667, 0.1667, 0.2336], ["C", 0.3333, 0.5, 0.2336], ["C", 0.5, 0.8333, 0.2336], ["C", 0.5, 0.3333, 0.2336], ["C", 0.6667, 0.6667, 0.2336], ["C", 0.8333, 0.0, 0.2336], ["C", 0.6667, 0.1667, 0.2336], ["C", 0.8333, 0.5, 0.2336], ["C", 0.0, 0.8333, 0.2336], ["C", 0.0, 0.3333, 0.2336], ["H", 0.1667, 0.6667, 0.2569], ["H", 0.3333, 0.0, 0.2569], ["H", 0.1667, 0.1667, 0.2569], ["H", 0.3333, 0.5, 0.2569], ["H", 0.5, 0.8333, 0.2569], ["H", 0.5, 0.3333, 0.2569], ["H", 0.6667, 0.6667, 0.2569], ["H", 0.8333, 0.0, 0.2569], ["H", 0.6667, 0.1667, 0.2569], ["H", 0.8333, 0.5, 0.2569], ["H", 0.0, 0.8333, 0.2569], ["H", 0.0, 0.3333, 0.2569], ["O", 0.508, 0.5072, 0.9638], ["O", 0.3523, 0.5164, 0.9145], ["O", 0.1222, 0.1149, 0.809], ["Nd", 0.7357, 0.3303, 0.782], ["Ta", 0.3593, 0.8459, 0.6631], ["Ta", 0.8165, 0.8088, 0.6597], ["O", 0.518, 0.7616, 0.763], ["O", 0.8858, 0.9786, 0.6838], ["Ta", 0.9068, 0.6324, 0.8351], ["Ta", 0.3937, 0.7349, 0.7916], ["Ta", 0.514, 0.1937, 0.6635], ["O", 0.5158, 0.2362, 0.758], ["O", 0.9995, 0.5021, 0.9633], ["O", 0.3271, 0.2665, 0.8599], ["O", 0.4744, 0.4888, 0.6334], ["O", 0.8554, 0.8558, 0.9126], ["O", 0.1135, 0.5385, 0.9071], ["O", 0.4957, 0.8449, 0.6863], ["O", 0.2931, 0.8408, 0.9148], ["Ta", 0.8345, 0.3417, 0.7091], ["Ta", 0.1775, 0.715, 0.883], ["O", 0.6885, 0.0219, 0.9126], ["O", 0.3907, 0.3539, 0.8003], ["Nd", 0.4963, 0.6745, 0.7169], ["Nd", 0.5639, 0.3032, 0.872], ["Ta", 0.3366, 0.3636, 0.6627], ["O", 0.807, 0.509, 0.6844], ["O", 0.3222, 0.6608, 0.964], ["O", 0.3405, 0.0306, 0.8656], ["O", 0.5084, 0.1492, 0.918], ["O", 0.4666, 0.6317, 0.8185], ["O", 0.1777, 0.3995, 0.8459], ["Ta", 0.4171, 0.9734, 0.8345], ["Ta", 0.8456, 0.5032, 0.9341], ["Ta", 0.2137, 0.5076, 0.9377], ["O", 0.1584, 0.3195, 0.6346], ["O", 0.6767, 0.641, 0.7412], ["O", 0.529, 0.9012, 0.8134], ["Ta", 0.3602, 0.4215, 0.8352], ["O", 0.1565, 0.345, 0.9633], ["Nd", 0.1143, 0.0374, 0.862], ["O", 0.662, 0.8243, 0.9635], ["O", 0.8121, 0.1591, 0.9659], ["O", 0.8268, 0.2565, 0.7443], ["O", 0.8209, 0.7237, 0.8572], ["O", 0.9895, 0.5772, 0.7974], ["O", 0.6185, 0.0941, 0.8558], ["O", 0.1586, 0.8106, 0.6355], ["O", 0.3341, 0.7693, 0.8601], ["O", 0.3592, 0.0208, 0.6802], ["O", 0.2645, 0.8238, 0.8085], ["Ta", 0.1222, 0.7671, 0.7738], ["O", 0.9287, 0.2423, 0.6898], ["O", 0.6882, 0.6805, 0.6869], ["O", 0.0744, 0.7913, 0.8624], ["O", 0.7905, 0.8984, 0.8124], ["O", 0.3498, 0.1884, 0.6342], ["O", 0.6907, 0.4919, 0.9137], ["O", 0.1747, 0.8589, 0.9646], ["Ta", 0.6811, 0.1569, 0.9381], ["O", 0.0204, 0.5016, 0.6964], ["O", 0.8469, 0.6678, 0.9634], ["O", 0.6858, 0.8254, 0.6335], ["O", 0.6363, 0.8136, 0.8663], ["O", 0.1643, 0.1901, 0.6794], ["Ta", 0.964, 0.9627, 0.7911], ["O", 0.3432, 0.7004, 0.6342], ["O", 0.5423, 0.5192, 0.8561], ["O", 0.9156, 0.0918, 0.8664], ["Ta", 0.0078, 0.6253, 0.6678], ["O", 0.657, 0.2109, 0.6895], ["O", 0.3358, 0.149, 0.9644], ["O", 0.8523, 0.1622, 0.633], ["O", 0.9978, 0.51, 0.6345], ["O", 0.2564, 0.727, 0.7579], ["Ta", 0.0673, 0.4513, 0.8204], ["O", 0.4679, 0.3217, 0.6831], ["O", 0.7655, 0.439, 0.8418], ["O", 0.9933, 0.7423, 0.742], ["O", 0.1623, 0.0014, 0.9167], ["O", 0.8098, 0.3241, 0.9157], ["O", 0.9646, 0.7799, 0.6854], ["O", 0.6946, 0.3377, 0.964], ["O", 0.0373, 0.5546, 0.8522], ["Ta", 0.9821, 0.158, 0.6621], ["O", 0.4483, 0.1305, 0.8116], ["O", 0.9913, 0.9816, 0.9659], ["O", 0.218, 0.9742, 0.7664], ["O", 0.3307, 0.4913, 0.6871], ["Nd", 0.1326, 0.0126, 0.7155], ["O", 0.8486, 0.6774, 0.634], ["O", 0.1949, 0.7411, 0.6861], ["Ta", 0.7227, 0.0091, 0.8722], ["Ta", 0.3287, 0.0098, 0.9359], ["O", 0.9566, 0.9811, 0.752], ["O", 0.2582, 0.2178, 0.7442], ["Ta", 0.346, 0.187, 0.7753], ["O", 0.4938, 0.0146, 0.6346], ["O", 0.6489, 0.3158, 0.6332], ["O", 0.7905, 0.4652, 0.7374], ["O", 0.0041, 0.8171, 0.805], ["O", 0.9101, 0.288, 0.8084], ["O", 0.7385, 0.6119, 0.8077], ["O", 0.984, 0.992, 0.6336], ["Nd", 0.6021, 0.6637, 0.9251], ["Ta", 0.8111, 0.634, 0.7188], ["O", 0.2242, 0.531, 0.7947], ["Ta", 0.6704, 0.7076, 0.8312], ["Ta", 0.9859, 0.8547, 0.9363], ["O", 0.5027, 0.0182, 0.9641], ["O", 0.9861, 0.6832, 0.9175]]}, "structure_after_r2scan": {"lattice_angstrom": [[9.228, 5.328, 0.0], [-9.228, 5.328, 0.0], [0.0, 0.0, 45.818]], "sites_fractional": [["Si", 0.001, 0.5012, 0.5984], ["Si", 0.1653, 0.8291, 0.5998], ["Si", 0.9994, 0.9978, 0.5975], ["Si", 0.1659, 0.3324, 0.5981], ["Si", 0.3348, 0.6713, 0.5988], ["Si", 0.3363, 0.1686, 0.5988], ["Si", 0.4968, 0.4974, 0.598], ["Si", 0.6691, 0.8321, 0.5975], ["Si", 0.5019, 0.0027, 0.598], ["Si", 0.6656, 0.3316, 0.5975], ["Si", 0.8356, 0.666, 0.5976], ["Si", 0.8357, 0.1651, 0.5976], ["C", 0.167, 0.6661, 0.5844], ["C", 0.3323, 0.9989, 0.5855], ["C", 0.1674, 0.1661, 0.585], ["C", 0.3317, 0.5013, 0.5851], ["C", 0.5032, 0.8355, 0.5849], ["C", 0.5003, 0.3336, 0.5838], ["C", 0.6663, 0.6638, 0.5848], ["C", 0.8338, 0.9986, 0.5836], ["C", 0.6691, 0.1664, 0.5844], ["C", 0.8334, 0.499, 0.5848], ["C", 0.0016, 0.8328, 0.5845], ["C", 0.0009, 0.3343, 0.5848], ["Si", 0.1667, 0.6665, 0.5434], ["Si", 0.3326, 0.9995, 0.5438], ["Si", 0.1669, 0.1664, 0.5434], ["Si", 0.3325, 0.5002, 0.5435], ["Si", 0.5006, 0.8339, 0.5434], ["Si", 0.4999, 0.3334, 0.5431], ["Si", 0.6665, 0.6657, 0.5433], ["Si", 0.8331, 0.9996, 0.5429], ["Si", 0.667, 0.1662, 0.5432], ["Si", 0.8332, 0.4999, 0.5433], ["Si", 0.0007, 0.8334, 0.5433], ["Si", 0.0004, 0.3339, 0.5433], ["C", 0.1667, 0.5, 0.5295], ["C", 0.3333, 0.8333, 0.5295], ["C", 0.1667, 1.0, 0.5295], ["C", 0.3333, 0.3333, 0.5295], ["C", 0.5, 0.6667, 0.5295], ["C", 0.5, 0.1667, 0.5295], ["C", 0.6667, 0.5, 0.5295], ["C", 0.8333, 0.8333, 0.5295], ["C", 0.6667, 1.0, 0.5295], ["C", 0.8333, 0.3333, 0.5295], ["C", 0.0, 0.6667, 0.5295], ["C", 0.0, 0.1667, 0.5295], ["Si", 0.1667, 0.5, 0.4882], ["Si", 0.3333, 0.8333, 0.4882], ["Si", 0.1667, 1.0, 0.4882], ["Si", 0.3333, 0.3333, 0.4882], ["Si", 0.5, 0.6667, 0.4882], ["Si", 0.5, 0.1667, 0.4882], ["Si", 0.6667, 0.5, 0.4882], ["Si", 0.8333, 0.8333, 0.4882], ["Si", 0.6667, 1.0, 0.4882], ["Si", 0.8333, 0.3333, 0.4882], ["Si", 0.0, 0.6667, 0.4882], ["Si", 0.0, 0.1667, 0.4882], ["C", 0.1667, 0.6667, 0.4744], ["C", 0.3333, 0.0, 0.4744], ["C", 0.1667, 0.1667, 0.4744], ["C", 0.3333, 0.5, 0.4744], ["C", 0.5, 0.8333, 0.4744], ["C", 0.5, 0.3333, 0.4744], ["C", 0.6667, 0.6667, 0.4744], ["C", 0.8333, 0.0, 0.4744], ["C", 0.6667, 0.1667, 0.4744], ["C", 0.8333, 0.5, 0.4744], ["C", 0.0, 0.8333, 0.4744], ["C", 0.0, 0.3333, 0.4744], ["Si", 0.1667, 0.6667, 0.4332], ["Si", 0.3333, 0.0, 0.4332], ["Si", 0.1667, 0.1667, 0.4332], ["Si", 0.3333, 0.5, 0.4332], ["Si", 0.5, 0.8333, 0.4332], ["Si", 0.5, 0.3333, 0.4332], ["Si", 0.6667, 0.6667, 0.4332], ["Si", 0.8333, 0.0, 0.4332], ["Si", 0.6667, 0.1667, 0.4332], ["Si", 0.8333, 0.5, 0.4332], ["Si", 0.0, 0.8333, 0.4332], ["Si", 0.0, 0.3333, 0.4332], ["C", 1.0, 0.5, 0.4196], ["C", 0.1667, 0.8333, 0.4196], ["C", 0.0, 0.0, 0.4196], ["C", 0.1667, 0.3333, 0.4196], ["C", 0.3333, 0.6667, 0.4196], ["C", 0.3333, 0.1667, 0.4196], ["C", 0.5, 0.5, 0.4196], ["C", 0.6667, 0.8333, 0.4196], ["C", 0.5, 1.0, 0.4196], ["C", 0.6667, 0.3333, 0.4196], ["C", 0.8333, 0.6667, 0.4196], ["C", 0.8333, 0.1667, 0.4196], ["Si", 1.0, 0.5, 0.3783], ["Si", 0.1667, 0.8333, 0.3783], ["Si", 0.0, 0.0, 0.3783], ["Si", 0.1667, 0.3333, 0.3783], ["Si", 0.3333, 0.6667, 0.3783], ["Si", 0.3333, 0.1667, 0.3783], ["Si", 0.5, 0.5, 0.3783], ["Si", 0.6667, 0.8333, 0.3783], ["Si", 0.5, 1.0, 0.3783], ["Si", 0.6667, 0.3333, 0.3783], ["Si", 0.8333, 0.6667, 0.3783], ["Si", 0.8333, 0.1667, 0.3783], ["C", 0.1667, 0.6667, 0.3645], ["C", 0.3333, 0.0, 0.3645], ["C", 0.1667, 0.1667, 0.3645], ["C", 0.3333, 0.5, 0.3645], ["C", 0.5, 0.8333, 0.3645], ["C", 0.5, 0.3333, 0.3645], ["C", 0.6667, 0.6667, 0.3645], ["C", 0.8333, 0.0, 0.3645], ["C", 0.6667, 0.1667, 0.3645], ["C", 0.8333, 0.5, 0.3645], ["C", 0.0, 0.8333, 0.3645], ["C", 0.0, 0.3333, 0.3645], ["H", 0.1667, 0.6667, 0.3412], ["H", 0.3333, 0.0, 0.3412], ["H", 0.1667, 0.1667, 0.3412], ["H", 0.3333, 0.5, 0.3412], ["H", 0.5, 0.8333, 0.3412], ["H", 0.5, 0.3333, 0.3412], ["H", 0.6667, 0.6667, 0.3412], ["H", 0.8333, 0.0, 0.3412], ["H", 0.6667, 0.1667, 0.3412], ["H", 0.8333, 0.5, 0.3412], ["H", 0.0, 0.8333, 0.3412], ["H", 0.0, 0.3333, 0.3412], ["Si", 0.9989, 0.5003, 0.9993], ["Si", 0.167, 0.8366, 0.0006], ["Si", 0.9973, 0.9988, 0.0012], ["Si", 0.1653, 0.3347, 0.9993], ["Si", 0.3323, 0.6672, 0.0005], ["Si", 0.3334, 0.166, 0.9997], ["Si", 0.5013, 0.5007, 0.9986], ["Si", 0.6648, 0.8305, 0.9982], ["Si", 0.4988, 0.0007, 0.0008], ["Si", 0.6684, 0.3342, 0.0002], ["Si", 0.8323, 0.6666, 0.0007], ["Si", 0.8309, 0.1644, 0.0013], ["C", 0.1652, 0.6675, 0.0132], ["C", 0.3333, 0.0004, 0.0143], ["C", 0.1664, 0.168, 0.0126], ["C", 0.3329, 0.5001, 0.0132], ["C", 0.4993, 0.8339, 0.013], ["C", 0.5003, 0.3328, 0.0128], ["C", 0.667, 0.6666, 0.0136], ["C", 0.8309, 0.9986, 0.0137], ["C", 0.6652, 0.1667, 0.0142], ["C", 0.8335, 0.5007, 0.0135], ["C", 0.9991, 0.8326, 0.0142], ["C", 0.9986, 0.3333, 0.0132], ["Si", 0.1662, 0.6667, 0.0548], ["Si", 0.3335, 1.0, 0.0552], ["Si", 0.1669, 0.1674, 0.0546], ["Si", 0.3334, 0.4999, 0.0545], ["Si", 0.5, 0.8333, 0.0546], ["Si", 0.5002, 0.3333, 0.0544], ["Si", 0.6667, 0.6667, 0.0546], ["Si", 0.8324, 0.9992, 0.0549], ["Si", 0.666, 0.1666, 0.0552], ["Si", 0.8332, 0.5001, 0.0549], ["Si", 0.9995, 0.8327, 0.0552], ["Si", 0.9999, 0.3335, 0.0547], ["C", 0.1667, 0.5, 0.0686], ["C", 0.3333, 0.8333, 0.0686], ["C", 0.1667, 1.0, 0.0686], ["C", 0.3333, 0.3333, 0.0686], ["C", 0.5, 0.6667, 0.0686], ["C", 0.5, 0.1667, 0.0686], ["C", 0.6667, 0.5, 0.0686], ["C", 0.8333, 0.8333, 0.0686], ["C", 0.6667, 1.0, 0.0686], ["C", 0.8333, 0.3333, 0.0686], ["C", 0.0, 0.6667, 0.0686], ["C", 0.0, 0.1667, 0.0686], ["Si", 0.1667, 0.5, 0.1099], ["Si", 0.3333, 0.8333, 0.1099], ["Si", 0.1667, 1.0, 0.1099], ["Si", 0.3333, 0.3333, 0.1099], ["Si", 0.5, 0.6667, 0.1099], ["Si", 0.5, 0.1667, 0.1099], ["Si", 0.6667, 0.5, 0.1099], ["Si", 0.8333, 0.8333, 0.1099], ["Si", 0.6667, 1.0, 0.1099], ["Si", 0.8333, 0.3333, 0.1099], ["Si", 0.0, 0.6667, 0.1099], ["Si", 0.0, 0.1667, 0.1099], ["C", 0.1667, 0.6667, 0.1237], ["C", 0.3333, 0.0, 0.1237], ["C", 0.1667, 0.1667, 0.1237], ["C", 0.3333, 0.5, 0.1237], ["C", 0.5, 0.8333, 0.1237], ["C", 0.5, 0.3333, 0.1237], ["C", 0.6667, 0.6667, 0.1237], ["C", 0.8333, 0.0, 0.1237], ["C", 0.6667, 0.1667, 0.1237], ["C", 0.8333, 0.5, 0.1237], ["C", 0.0, 0.8333, 0.1237], ["C", 0.0, 0.3333, 0.1237], ["Si", 0.1667, 0.6667, 0.1649], ["Si", 0.3333, 0.0, 0.1649], ["Si", 0.1667, 0.1667, 0.1649], ["Si", 0.3333, 0.5, 0.1649], ["Si", 0.5, 0.8333, 0.1649], ["Si", 0.5, 0.3333, 0.1649], ["Si", 0.6667, 0.6667, 0.1649], ["Si", 0.8333, 0.0, 0.1649], ["Si", 0.6667, 0.1667, 0.1649], ["Si", 0.8333, 0.5, 0.1649], ["Si", 0.0, 0.8333, 0.1649], ["Si", 0.0, 0.3333, 0.1649], ["C", 1.0, 0.5, 0.1785], ["C", 0.1667, 0.8333, 0.1785], ["C", 0.0, 0.0, 0.1785], ["C", 0.1667, 0.3333, 0.1785], ["C", 0.3333, 0.6667, 0.1785], ["C", 0.3333, 0.1667, 0.1785], ["C", 0.5, 0.5, 0.1785], ["C", 0.6667, 0.8333, 0.1785], ["C", 0.5, 1.0, 0.1785], ["C", 0.6667, 0.3333, 0.1785], ["C", 0.8333, 0.6667, 0.1785], ["C", 0.8333, 0.1667, 0.1785], ["Si", 1.0, 0.5, 0.2198], ["Si", 0.1667, 0.8333, 0.2198], ["Si", 0.0, 0.0, 0.2198], ["Si", 0.1667, 0.3333, 0.2198], ["Si", 0.3333, 0.6667, 0.2198], ["Si", 0.3333, 0.1667, 0.2198], ["Si", 0.5, 0.5, 0.2198], ["Si", 0.6667, 0.8333, 0.2198], ["Si", 0.5, 1.0, 0.2198], ["Si", 0.6667, 0.3333, 0.2198], ["Si", 0.8333, 0.6667, 0.2198], ["Si", 0.8333, 0.1667, 0.2198], ["C", 0.1667, 0.6667, 0.2336], ["C", 0.3333, 0.0, 0.2336], ["C", 0.1667, 0.1667, 0.2336], ["C", 0.3333, 0.5, 0.2336], ["C", 0.5, 0.8333, 0.2336], ["C", 0.5, 0.3333, 0.2336], ["C", 0.6667, 0.6667, 0.2336], ["C", 0.8333, 0.0, 0.2336], ["C", 0.6667, 0.1667, 0.2336], ["C", 0.8333, 0.5, 0.2336], ["C", 0.0, 0.8333, 0.2336], ["C", 0.0, 0.3333, 0.2336], ["H", 0.1667, 0.6667, 0.2569], ["H", 0.3333, 0.0, 0.2569], ["H", 0.1667, 0.1667, 0.2569], ["H", 0.3333, 0.5, 0.2569], ["H", 0.5, 0.8333, 0.2569], ["H", 0.5, 0.3333, 0.2569], ["H", 0.6667, 0.6667, 0.2569], ["H", 0.8333, 0.0, 0.2569], ["H", 0.6667, 0.1667, 0.2569], ["H", 0.8333, 0.5, 0.2569], ["H", 0.0, 0.8333, 0.2569], ["H", 0.0, 0.3333, 0.2569], ["O", 0.5072, 0.5029, 0.9639], ["O", 0.3532, 0.5258, 0.9152], ["O", 0.0919, 0.1002, 0.8156], ["Nd", 0.7532, 0.3399, 0.7801], ["Ta", 0.3667, 0.8453, 0.6631], ["Ta", 0.82, 0.8111, 0.659], ["O", 0.4935, 0.7297, 0.7629], ["O", 0.8887, 0.9801, 0.6842], ["Ta", 0.8914, 0.6252, 0.8361], ["Ta", 0.3748, 0.719, 0.7914], ["Ta", 0.5202, 0.1925, 0.6628], ["O", 0.5258, 0.248, 0.7614], ["O", 0.9978, 0.5019, 0.9631], ["O", 0.3153, 0.2597, 0.8633], ["O", 0.4742, 0.4863, 0.6334], ["O", 0.8481, 0.8478, 0.9134], ["O", 0.1082, 0.5341, 0.9069], ["O", 0.5017, 0.8414, 0.6866], ["O", 0.2883, 0.836, 0.9156], ["Ta", 0.8435, 0.3445, 0.7083], ["Ta", 0.1636, 0.7116, 0.8843], ["O", 0.6824, 0.0218, 0.9118], ["O", 0.3657, 0.3381, 0.8022], ["Nd", 0.5013, 0.6701, 0.7156], ["Nd", 0.5511, 0.2932, 0.8732], ["Ta", 0.3404, 0.3584, 0.6627], ["O", 0.8116, 0.5103, 0.6834], ["O", 0.3196, 0.6629, 0.9643], ["O", 0.3367, 0.0289, 0.8674], ["O", 0.5049, 0.1492, 0.9181], ["O", 0.4462, 0.6189, 0.8209], ["O", 0.1629, 0.3932, 0.8484], ["Ta", 0.3988, 0.9599, 0.8356], ["Ta", 0.8388, 0.4983, 0.9341], ["Ta", 0.2105, 0.5099, 0.9383], ["O", 0.1612, 0.3179, 0.6348], ["O", 0.6766, 0.6371, 0.7399], ["O", 0.5073, 0.8895, 0.8118], ["Ta", 0.3423, 0.4092, 0.8374], ["O", 0.1587, 0.3466, 0.9631], ["Nd", 0.1067, 0.035, 0.8651], ["O", 0.6583, 0.8214, 0.9634], ["O", 0.8105, 0.1571, 0.9654], ["O", 0.8345, 0.2579, 0.7436], ["O", 0.8056, 0.7135, 0.8587], ["O", 0.973, 0.5691, 0.7981], ["O", 0.6049, 0.0824, 0.8548], ["O", 0.1601, 0.8109, 0.6354], ["O", 0.3193, 0.7642, 0.8608], ["O", 0.3705, 0.0195, 0.6798], ["O", 0.2418, 0.8097, 0.81], ["Ta", 0.1128, 0.7694, 0.7747], ["O", 0.9412, 0.2486, 0.6891], ["O", 0.6911, 0.6811, 0.6861], ["O", 0.0648, 0.7913, 0.8624], ["O", 0.7629, 0.8884, 0.8158], ["O", 0.352, 0.1864, 0.6344], ["O", 0.685, 0.49, 0.9136], ["O", 0.1716, 0.857, 0.9646], ["Ta", 0.6777, 0.1539, 0.9381], ["O", 0.0258, 0.5056, 0.6958], ["O", 0.8447, 0.6662, 0.9635], ["O", 0.6875, 0.8256, 0.6334], ["O", 0.6181, 0.8007, 0.8691], ["O", 0.1673, 0.1846, 0.6796], ["Ta", 0.9399, 0.9571, 0.7953], ["O", 0.3456, 0.6993, 0.634], ["O", 0.5289, 0.5054, 0.8572], ["O", 0.905, 0.078, 0.8672], ["Ta", 0.0139, 0.6303, 0.6667], ["O", 0.6675, 0.2142, 0.6885], ["O", 0.3328, 0.1477, 0.9642], ["O", 0.855, 0.1612, 0.633], ["O", 0.0002, 0.5101, 0.6342], ["O", 0.2388, 0.717, 0.7592], ["Ta", 0.0535, 0.4447, 0.8225], ["O", 0.4765, 0.3222, 0.6825], ["O", 0.7506, 0.4323, 0.843], ["O", 0.9885, 0.7518, 0.7417], ["O", 0.1565, 0.997, 0.9171], ["O", 0.8057, 0.3224, 0.9155], ["O", 0.9683, 0.7828, 0.6853], ["O", 0.6926, 0.3372, 0.9639], ["O", 0.0228, 0.5515, 0.8536], ["Ta", 0.9878, 0.1589, 0.6614], ["O", 0.4094, 0.1065, 0.812], ["O", 0.9882, 0.9818, 0.9659], ["O", 0.2155, 0.9734, 0.7665], ["O", 0.3373, 0.4859, 0.6879], ["Nd", 0.1052, 0.0148, 0.719], ["O", 0.8513, 0.6785, 0.6338], ["O", 0.2005, 0.7397, 0.6854], ["Ta", 0.7117, 0.9992, 0.8716], ["Ta", 0.3253, 0.0073, 0.9362], ["O", 0.9462, 0.9904, 0.7563], ["O", 0.2597, 0.2163, 0.7445], ["Ta", 0.3482, 0.1857, 0.776], ["O", 0.499, 0.0131, 0.6342], ["O", 0.6529, 0.3164, 0.6327], ["O", 0.8002, 0.4686, 0.7367], ["O", 0.9852, 0.8105, 0.8048], ["O", 0.8979, 0.2805, 0.8103], ["O", 0.7223, 0.6065, 0.8088], ["O", 0.9854, 0.9909, 0.6336], ["Nd", 0.5986, 0.6586, 0.9264], ["Ta", 0.8142, 0.6338, 0.7177], ["O", 0.2048, 0.5172, 0.7958], ["Ta", 0.6501, 0.6934, 0.8337], ["Ta", 0.9806, 0.8507, 0.9371], ["O", 0.4996, 0.0159, 0.9639], ["O", 0.9823, 0.6797, 0.9174]]}, "definitions": "The barrier for holes is the channel's valence edge less the insulator's, and that for electrons is the insulator's conduction edge less the channel's. By our own rule, the glass's valence edge passes over one filled level for every 20 anions, which in oxides usually puts it 0.2 to 0.7 eV under the highest, and with nitrogen can put it further. Its conduction edge passes over up to as many empty levels that are spread over fewer than ten atoms.", "run_times": ["r²SCAN and HSE06 on the channel's crystal in our DFT code (8 atoms): 8 s on 16 vCPUs (Intel Xeon).", "melt, quench and vibrations of the glass with PET-MAD, 6 runs (99 atoms): 1,035 to 1,217 s each on 4 vCPUs (Intel Xeon).", "r²SCAN relaxation of the glass in our DFT code, 6 runs (99 atoms): 221 to 870 s each on 16 vCPUs (AMD EPYC, Intel Xeon).", "levels of the glass in our DFT code, once with HSE06 and twice with dielectric-dependent PBE0, 6 runs (99 atoms): 238 to 509 s each on 16 vCPUs (AMD EPYC, Intel Xeon).", "melt and quench of the insulator on the channel with PET-MAD, 10 runs (279 atoms): 1,312 to 2,189 s each on 16 vCPUs (AMD EPYC).", "r²SCAN relaxation of the stack in our DFT code, 10 runs (375 atoms): 216 to 638 s each on 16 vCPUs (AMD EPYC, Intel Xeon)."]}